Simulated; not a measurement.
{"property": "hyperfine couplings of a paramagnetic defect, as ESR and ENDOR would see them", "host": "anatase TiO₂", "formula": "TiO2", "defect": "Y on a site of Ti", "symbol": "Y_Ti", "charge": 1, "spin_S": "1", "method": "Every coupling is calculated by DFT, and not measured, in the plane-wave PAW program VASP 6.6.1 (a patched build), with the tensors as in Szász, Hornos, Marsman and Gali (Phys. Rev. B 88, 075202). Each is under its method's name: the screened hybrid HSE06; DD-PBE0, an unscreened hybrid with a share of 1/ε∞ = 0.166 of exact exchange (with ε∞ from r²SCAN in our DFT code); the meta-GGA r²SCAN; or the GGA PBEsol. With less exact exchange a trapped carrier tends to spread further. The cell has 162 sites, on r²SCAN's lattice from our DFT code, with the Γ point alone, a cutoff of 400 eV and the PAW files O, Ti_sv and Y_sv. The starting structure and the spin came from an earlier search over sites, shapes and spins, in r²SCAN and HSE06 in our DFT code. HSE06 relaxed it at that spin, aiming at forces under 0.05 eV/Å. Each method was then made self-consistent at that one structure and spin, from HSE06's orbitals. The contact term includes VASP's perturbative term for the core's polarisation at O and Ti, which VASP finds with a GGA's potential in every method. It leaves out the frozen core's polarisation at Y. No zero-field splitting is given, since this method can't give one for spins on heavier atoms or on separate anions. The calculation is scalar-relativistic, with no spin–orbit coupling, and so has no g shift and no orbital term. It has no vibrations either. Nuclear spins, moments and abundances are from EasySpin's table, after Stone (IAEA INDC(NDS)-0658 and 0650).", "lab_check": "For nuclei other than transition-metal guests' own, the method passed its check against 73 measured couplings of 45 centres: HSE06's median error in a coupling's size was 7%, with 65 within 30%. DD-PBE0's was 7%, r²SCAN's 10% and PBEsol's 19%. HSE06's median error in 16 measured quadrupole couplings' sizes was 8%, and 58 of 71 centres had the point group of their source's model. Signs weren't checked, and many of the measured values were read from abstracts or from others' tables. Another 8 measured centres have no finished calculation.", "known_error": "In tests in HSE06 on a few centres, the largest coupling of the atom with the most spin changed by up to 7% in a cell twice as large (5 centres, in SiC, AlN, Si₃N₄ and HfO₂), by up to 3% with a higher cutoff and finer grids (9 centres), and by under 1% when relaxed further (10). In the first two of those tests, weaker couplings changed by up to 11% and 6%. All of those were at the Γ point. For five more centres in smaller cells of InGaZnO₄, In₂O₃ and ZnO, three of them at a mean-value point, the higher cutoff and finer grids changed none by over 4%. In narrower gaps the spin reaches further, and the errors are larger: for Se⁺ in Si, in PBEsol, 512 sites on a mesh changed the nearest Si's coupling by about 20%, and a weaker one by over a factor of two. Each PAW file was tested on a few small radicals or free ions, against all-electron X2C in PySCF in the same functional, with the coupling's operator by our own code. Each isotope below has VASP's error in a for the worst test with s-like spin, and for the worst with pure p or d spin, whose a comes from polarisation alone, where there was such a test. Those errors are percentages of the all-electron HSE06 value, and a positive one lies on the side away from zero. With p or d spin, much of r²SCAN's and PBEsol's difference from HSE06 in a is this error in the core's treatment, so b and the atoms' spins compare the functionals more fairly. The field gradients weren't tested in that way. Quadrupole couplings of B, Zn, Ga, Ge and In may be somewhat off. Searching 61 defects again, with three times the random moves, found a lower state at 7 of their 183 stable charges (4%).", "definitions": "Couplings are for H = S·A·I, with the state's whole spin S, and include the sign of the isotope's magnetic moment. The isotropic part a is the contact term. The axial part b is half of the dipolar principal value of largest size, so an axial tensor has a + 2b along its axis and a − b across it. At g = 2, 28.0 MHz splits a line by 1 mT. Vzz is the electric field gradient's principal value of largest size, and η is |Vxx − Vyy|/|Vzz|. In the methods other than HSE06, b and Vzz are from the principal values whose axes lie nearest to HSE06's. An atom's spin is the net spin, in electrons, of all the space that is nearer to it than to any other atom, so a vacancy's is shared among its neighbours. The parts by angular momentum are those within its PAW sphere, which misses much of a diffuse orbital and can take in some of a neighbour's. Places are in Å from the defect's middle. They and the axes are in the Cartesian frame of the primitive cell below. A small v is a vacancy.", "notes": ["The search met a lower state, at this charge or another, in which the host had rearranged further or another defect had formed. That state wasn't taken as a start."], "structure_in_HSE06": {"in_words": "One Y lies on a 6-fold site of Ti, with 6 O at 2.14 to 2.33 Å.", "atoms_as_element_x_y_z_spin": ["Y 0.00 0.00 0.00 0.00", "O 0.01 -2.06 -0.58 0.00", "O 2.06 -0.01 0.58 0.00", "O 0.01 2.06 -0.57 0.00", "O -2.06 -0.01 0.57 0.00", "O 0.00 0.00 2.33 0.90", "O 0.00 0.00 -2.33 0.90"]}, "spin_on_all_atoms_by_element": {"HSE06": {"O": 2.1, "Ti": -0.09, "Y": 0.0}, "DD-PBE0": {"O": 2.1, "Ti": -0.09, "Y": 0.0}, "r²SCAN": {"O": 2.1, "Ti": -0.1, "Y": 0.0}, "PBEsol": {"O": 2.1, "Ti": -0.09, "Y": 0.0}}, "isotopes": {"⁸⁹Y": {"I": "1/2", "γ/2π_MHz/T": -2.095, "natural_abundance_percent": 100.0, "tests_on_radicals": {"with pure d spin": "none", "with s-like spin": {"all_electron_a_in_HSE06_MHz": -782, "VASP's_error_percent": {"HSE06": 3, "r²SCAN": 4, "PBEsol": 3}}, "VASP's_error_in_b_in_HSE06_percent": 8}}, "¹⁷O": {"I": "5/2", "γ/2π_MHz/T": -5.774, "Q_barn": -0.0256, "natural_abundance_percent": 0.038, "tests_on_radicals": {"with s-like spin": {"all_electron_a_in_HSE06_MHz": -275, "VASP's_error_percent": {"HSE06": 3, "r²SCAN": 15, "PBEsol": 6}}, "with pure p spin": {"all_electron_a_in_HSE06_MHz": -58.8, "VASP's_error_percent": {"HSE06": 5, "r²SCAN": 69, "PBEsol": 19}}, "VASP's_error_in_b_in_HSE06_percent": 2}}, "⁴⁷Ti": {"I": "5/2", "γ/2π_MHz/T": -2.404, "Q_barn": 0.302, "natural_abundance_percent": 7.44, "tests_on_radicals": {"with pure d spin": {"all_electron_a_in_HSE06_MHz": 54.8, "VASP's_error_percent": {"HSE06": 21, "r²SCAN": -7}}, "with s-like spin": {"all_electron_a_in_HSE06_MHz": -40.1, "VASP's_error_percent": {"HSE06": -18, "r²SCAN": 28, "PBEsol": -20}}, "VASP's_error_in_b_in_HSE06_percent": 6}}}, "about_the_shells": "No symmetry was imposed on the runs. The approximate point group has those of the crystal's operations that keep the nearby atoms within 0.07 Å (0.2 Å in a flexible network, if its bonds match), and the main spins and their couplings within 15%, in HSE06 or on a mesh if one was run. Spins and tensors are averaged over it, since the supercell and its k-point often have less symmetry than the defect. Where they split like nuclei by more than that, the group found is too low. A shell is the nuclei of one element that lie about as far from the defect's middle and whose principal values match within about 5% of the largest, by symmetry or by chance. Its values are their mean, and its place, neighbours and axis are those of one of them. Only the defect's own atoms, those with the most spin and the most strongly coupled are given, and none that lies nearly as close to the defect's image in the next cell. The values are for one frozen structure, whose spin can be gathered on fewer atoms than ESR finds. A real centre that hops or tunnels between like distortions shows their average, and one on another of the host's sites may differ.", "approximate_point_group": "D2d", "shells": [{"nucleus": "⁸⁹Y", "count": 1, "role": "the defect's own", "place_Å": "0.00 0.00 0.00", "from_the_nearest_atom_with_the_most_spin_Å": 2.33, "neighbours": "6 O at 2.14 to 2.33 Å", "spin_on_each_atom": {"HSE06": -0.003, "DD-PBE0": -0.003, "r²SCAN": -0.004, "PBEsol": -0.002}, "spin_in_its_sphere_in_HSE06": {"s": -0.002, "p": -0.004, "d": -0.007, "f": 0.001}, "isotropic_a_MHz": {"HSE06": 5.09, "DD-PBE0": 4.72, "r²SCAN": 5.24, "PBEsol": 4.15}, "axial_b_MHz": {"HSE06": 0.34, "DD-PBE0": 0.31, "r²SCAN": 0.36, "PBEsol": 0.26}, "principal_values_in_HSE06_MHz": [5.77, 4.75, 4.75], "axis_of_b_in_HSE06": "0.00 0.00 1.00"}, {"nucleus": "¹⁷O", "count": 2, "role": "the one with the most spin in HSE06", "place_Å": "0.00 0.00 2.33", "neighbours": "2 Ti at 2.13 to 2.14 Å and 1 Y at 2.33 Å", "spin_on_each_atom": {"HSE06": 0.896, "DD-PBE0": 0.863, "r²SCAN": 0.842, "PBEsol": 0.719}, "spin_in_its_sphere_in_HSE06": {"s": 0.013, "p": 0.709}, "isotropic_a_MHz": {"HSE06": -24.2, "DD-PBE0": -20.6, "r²SCAN": -49.0, "PBEsol": -13.1}, "core's_part_of_a_in_HSE06_MHz": 56.0, "axial_b_MHz": {"HSE06": -65.2, "DD-PBE0": -63.2, "r²SCAN": -62.0, "PBEsol": -51.8}, "principal_values_in_HSE06_MHz": [-155, 41.7, 40.5], "axis_of_b_in_HSE06": "0.00 1.00 0.00", "quadrupole_coupling_eQVzz/h_MHz": {"HSE06": -14.7, "DD-PBE0": -14.1, "r²SCAN": -13.7, "PBEsol": -11.0}, "η_in_HSE06": 0.3}, {"nucleus": "¹⁷O", "count": 8, "place_Å": "-1.87 -1.86 -2.82", "from_the_nearest_atom_with_the_most_spin_Å": 2.68, "neighbours": "3 Ti at 1.92 to 1.99 Å", "spin_on_each_atom": {"HSE06": 0.035, "DD-PBE0": 0.042, "r²SCAN": 0.046, "PBEsol": 0.063}, "spin_in_its_sphere_in_HSE06": {"s": 0.001, "p": 0.032}, "isotropic_a_MHz": {"HSE06": -4.78, "DD-PBE0": -4.52, "r²SCAN": -5.9, "PBEsol": -3.85}, "core's_part_of_a_in_HSE06_MHz": 2.58, "axial_b_MHz": {"HSE06": -3.15, "DD-PBE0": -3.62, "r²SCAN": -3.95, "PBEsol": -4.99}, "principal_values_in_HSE06_MHz": [-11.1, -1.64, -1.62], "axis_of_b_in_HSE06": "0.45 0.86 0.23", "quadrupole_coupling_eQVzz/h_MHz": {"HSE06": 1.18, "DD-PBE0": 1.12, "r²SCAN": 1.05, "PBEsol": 1.11}, "η_in_HSE06": 0.97}, {"nucleus": "⁴⁷Ti", "count": 4, "place_Å": "-0.01 2.13 -2.49", "from_the_nearest_atom_with_the_most_spin_Å": 2.14, "neighbours": "6 O at 1.83 to 2.14 Å", "spin_on_each_atom": {"HSE06": -0.019, "DD-PBE0": -0.02, "r²SCAN": -0.021, "PBEsol": -0.019}, "spin_in_its_sphere_in_HSE06": {"s": -0.001, "p": -0.003, "d": -0.018}, "isotropic_a_MHz": {"HSE06": 1.36, "DD-PBE0": 1.25, "r²SCAN": 1.95, "PBEsol": 1.12}, "core's_part_of_a_in_HSE06_MHz": -0.47, "axial_b_MHz": {"HSE06": -0.09, "DD-PBE0": -0.08, "r²SCAN": -0.1, "PBEsol": -0.06}, "principal_values_in_HSE06_MHz": [1.49, 1.41, 1.18], "axis_of_b_in_HSE06": "0.00 -0.08 1.00", "quadrupole_coupling_eQVzz/h_MHz": {"HSE06": 29.2, "DD-PBE0": 28.4, "r²SCAN": 28.1, "PBEsol": 25.3}, "η_in_HSE06": 0.5}], "agreement_between_methods": {"about": "Each is against HSE06. The overlap is 1 − Σ|s − s′|/Σ(|s| + |s′|) over all atoms, and is 1 where their spins are the same. The counts and the mean are over the shells above that have a principal value of 5 MHz or more in HSE06, and the mean is of the changes' sizes, in the principal value whose axis lies nearest to that of HSE06's largest.", "DD-PBE0": {"overlap_of_the_atoms'_spins": 0.97, "shells_with_the_same_sign_of_a": "3 of 3", "same_strongest_shell": true, "mean_change_in_the_largest_principal_value_percent": 6}, "r²SCAN": {"overlap_of_the_atoms'_spins": 0.95, "shells_with_the_same_sign_of_a": "3 of 3", "same_strongest_shell": true, "mean_change_in_the_largest_principal_value_percent": 13}, "PBEsol": {"overlap_of_the_atoms'_spins": 0.84, "shells_with_the_same_sign_of_a": "3 of 3", "same_strongest_shell": true, "mean_change_in_the_largest_principal_value_percent": 23}}, "host_crystal": {"space_group": "I4_1/amd", "primitive_cell_Å": ["-3.7775 0.0000 0.0000", "0.0000 -3.7775 0.0000", "1.8888 1.8888 4.7904"], "supercell_matrix": [[2, -1, 2], [1, -2, -2], [4, 1, 1]], "nearest_image_Å": 12.8}, "run_times": ["a rough start in PBEsol or PBEsol+U, an HSE06 relaxation, and the couplings in HSE06 and then in the three other methods, in VASP (162 atoms): 7,275 s on 16 vCPUs (Intel Xeon)."]}